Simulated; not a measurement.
{"material": "amorphous La₀.₇Lu₀.₃O₁.₅ on 4H-SiC", "family": "amorphous insulators on GaN and silicon carbide", "design": {"channel": "4H-SiC", "host": "La", "guest": "Lu", "share": 0.3, "nitrogen": 0}, "what": "one cell of amorphous La₀.₇Lu₀.₃O₁.₅", "formula": "La25Lu11O54", "method": "Quenched from the melt with the learned potential PET-MAD, which also gave the vibrations, and relaxed with its cell in r²SCAN (our DFT code). The gap with vibrations is from one snapshot, so its difference from the gap at rest is noisy. A gap is at Γ. It passes over one filled level for every 20 anions, and up to as many empty ones that are spread over fewer than ten atoms. The optical permittivity is from r²SCAN in VASP.", "check_against_measurements": {"summary": "Barriers for holes were compared with 18 photoemission values from three groups, mostly of simple oxides on GaN. A change of insulator within one group's values was 0.63 eV off, against 1.03 eV for predicting no change, but among the metal oxides alone it was hardly better than predicting no change. Barriers for electrons failed the same check (1.6 eV off, no better than no change), and oxynitrides, the interface's own dipole and the other properties are unchecked.", "properties": {"barrier for holes": {"bar": "missed, with an error in a change of 0.63 eV, where 0.5 was allowed and predicting no change gives 1.03", "least_change_taken_as_resolved": "0.65 eV"}}, "failed": {"barrier for electrons": "an error in a change of 1.63 eV, against a bar of 0.50 and 1.60 for predicting no change"}}, "known_limit": "Against 12 measured cases on GaN and SiC, ten of this method's conduction edges were within about 0.8 eV, as often high as low. MgO's was about 3 eV too low, and that of an oxide of Al and Ti 1.5 eV too high. So a change in the barrier for electrons between insulators was no better than predicting none.", "caveats": ["By our own rule, a cell is partly crystallised if its cations' strongest Bragg peak is over half a perfect crystal's. Glassy ones have 0.15 to 0.4 of it, and some lie between.", "The hybrid's gaps of these glasses can miss those of real films by about 2 eV either way. Silica's is 9.9 eV against a measured 8.9 (Afanas'ev and Stesmans, 2000), and MgO's barriers on GaN are 2.3 eV for holes and 0.1 for electrons, against a measured 1.2 and 2.8 (Supardan and colleagues, 2019)."], "quench_ps": 14.1, "partly_crystallised": true, "density_g_cm3": 7.139, "optical_permittivity_zz": 4.149, "gap_ev": {"r2scan": 3.863, "hse06": 4.896, "dielectric_dependent_pbe0": 5.551, "dielectric_dependent_pbe0_with_vibrations": 5.299}, "cations": {"La": {"anions_around": 6.48, "median_bond_angstrom": 2.472}, "Lu": {"anions_around": 5.909, "median_bond_angstrom": 2.236}}, "largest_force_left_ev_angstrom": 0.048, "structure_from_learned_potential": {"lattice_angstrom": [[11.287, 0.0, 0.0], [0.0, 11.287, 0.0], [0.0, 0.0, 11.287]], "sites_fractional": [["La", 0.0777, 0.5019, 0.4036], ["La", 0.9154, 0.8384, 0.9416], ["O", 0.8864, 0.5047, 0.5041], ["O", 0.4641, 0.8034, 0.8326], ["La", 0.2275, 0.3079, 0.2021], ["O", 0.4847, 0.7778, 0.2674], ["Lu", 0.4706, 0.6761, 0.6793], ["O", 0.0561, 0.2974, 0.342], ["La", 0.9592, 0.4422, 0.0334], ["Lu", 0.6074, 0.9379, 0.8276], ["O", 0.0462, 0.9036, 0.1761], ["O", 0.5497, 0.4448, 0.3307], ["La", 0.7253, 0.5945, 0.8886], ["Lu", 0.1303, 0.7764, 0.4855], ["O", 0.5547, 0.2797, 0.5944], ["O", 0.9635, 0.731, 0.4045], ["O", 0.12, 0.7456, 0.9196], ["La", 0.0991, 0.6231, 0.7589], ["O", 0.3201, 0.0928, 0.8474], ["O", 0.1163, 0.3824, 0.5828], ["Lu", 0.6061, 0.8323, 0.404], ["O", 0.0525, 0.9948, 0.8823], ["O", 0.7719, 0.3676, 0.8418], ["O", 0.6692, 0.1893, 0.3504], ["O", 0.9528, 0.2349, 0.9875], ["O", 0.0983, 0.4912, 0.17], ["O", 0.6288, 0.5586, 0.7056], ["O", 0.5409, 0.4546, 0.9362], ["Lu", 0.9628, 0.0137, 0.6954], ["O", 0.5816, 0.1867, 0.8358], ["La", 0.1528, 0.6937, 0.1291], ["La", 0.2556, 0.8979, 0.8826], ["Lu", 0.9883, 0.072, 0.088], ["La", 0.2417, 0.9746, 0.2373], ["O", 0.7955, 0.2882, 0.553], ["La", 0.398, 0.6048, 0.352], ["O", 0.55, 0.9752, 0.0108], ["O", 0.3797, 0.3534, 0.7538], ["O", 0.2078, 0.7004, 0.3262], ["Lu", 0.7743, 0.1815, 0.9111], ["O", 0.3316, 0.1475, 0.5576], ["La", 0.6963, 0.1041, 0.5617], ["Lu", 0.2968, 0.4539, 0.604], ["O", 0.667, 0.2193, 0.0632], ["O", 0.6524, 0.6229, 0.0932], ["O", 0.7565, 0.8958, 0.5137], ["La", 0.9134, 0.9346, 0.3625], ["La", 0.3343, 0.4879, 0.9286], ["O", 0.298, 0.8603, 0.0702], ["O", 0.2858, 0.4192, 0.3981], ["O", 0.453, 0.5387, 0.5435], ["O", 0.9451, 0.0715, 0.5103], ["O", 0.5225, 0.0085, 0.6656], ["O", 0.7355, 0.7958, 0.8411], ["O", 0.9064, 0.6543, 0.048], ["La", 0.852, 0.282, 0.3443], ["O", 0.171, 0.1217, 0.1004], ["O", 0.2722, 0.1523, 0.3269], ["La", 0.6524, 0.4635, 0.5028], ["La", 0.1447, 0.2147, 0.8809], ["Lu", 0.5861, 0.3709, 0.7735], ["La", 0.6788, 0.0492, 0.1814], ["O", 0.1005, 0.4419, 0.8742], ["O", 0.7416, 0.8612, 0.26], ["O", 0.209, 0.9428, 0.4539], ["O", 0.0426, 0.1828, 0.7052], ["O", 0.4481, 0.2638, 0.1839], ["O", 0.5149, 0.0104, 0.398], ["Lu", 0.3906, 0.9651, 0.523], ["O", 0.8136, 0.4387, 0.2029], ["La", 0.4922, 0.7647, 0.0719], ["O", 0.7877, 0.0514, 0.7576], ["La", 0.9263, 0.3769, 0.6771], ["O", 0.3494, 0.6047, 0.108], ["O", 0.454, 0.7867, 0.5281], ["O", 0.1777, 0.6142, 0.5599], ["O", 0.6887, 0.6595, 0.4279], ["La", 0.4533, 0.1679, 0.0036], ["La", 0.7964, 0.653, 0.2362], ["Lu", 0.4277, 0.1729, 0.7095], ["La", 0.1354, 0.1816, 0.4978], ["O", 0.3153, 0.5951, 0.7505], ["La", 0.6071, 0.4075, 0.1381], ["O", 0.2911, 0.3085, 0.9997], ["O", 0.8199, 0.0104, 0.0142], ["O", 0.8959, 0.5899, 0.7575], ["O", 0.0175, 0.8228, 0.65], ["La", 0.8371, 0.705, 0.5812], ["O", 0.8817, 0.1027, 0.24], ["La", 0.4605, 0.238, 0.3885]]}, "structure_after_r2scan": {"lattice_angstrom": [[11.658, 0.329, 0.193], [0.329, 11.11, -0.063], [0.193, -0.063, 11.258]], "sites_fractional": [["La", 0.0635, 0.5178, 0.4166], ["La", 0.9081, 0.8288, 0.9126], ["O", 0.8796, 0.4934, 0.5053], ["O", 0.4885, 0.7762, 0.8431], ["La", 0.2218, 0.315, 0.2119], ["O", 0.5387, 0.7705, 0.2552], ["Lu", 0.444, 0.6869, 0.675], ["O", 0.0513, 0.3063, 0.3534], ["La", 0.9534, 0.4575, 0.0417], ["Lu", 0.5965, 0.9264, 0.8279], ["O", 0.0467, 0.9036, 0.1734], ["O", 0.5631, 0.5154, 0.3129], ["La", 0.7098, 0.5964, 0.8661], ["Lu", 0.1476, 0.8096, 0.5285], ["O", 0.5493, 0.2749, 0.5874], ["O", 0.9965, 0.7363, 0.4356], ["O", 0.112, 0.7274, 0.9289], ["La", 0.0951, 0.6029, 0.7548], ["O", 0.3161, 0.0874, 0.8519], ["O", 0.1083, 0.4225, 0.6086], ["Lu", 0.63, 0.8437, 0.4075], ["O", 0.0536, 0.0006, 0.8804], ["O", 0.7483, 0.3625, 0.8184], ["O", 0.6541, 0.2504, 0.3165], ["O", 0.9358, 0.2425, 0.9772], ["O", 0.0855, 0.5132, 0.1851], ["O", 0.5976, 0.5484, 0.7044], ["O", 0.5056, 0.3964, 0.9451], ["Lu", 0.9851, 0.018, 0.6954], ["O", 0.5838, 0.1626, 0.8147], ["La", 0.1459, 0.7059, 0.1231], ["La", 0.238, 0.8919, 0.8553], ["Lu", 0.9779, 0.0729, 0.0758], ["La", 0.2287, 0.9835, 0.2206], ["O", 0.8204, 0.2454, 0.5344], ["La", 0.3996, 0.646, 0.36], ["O", 0.5485, 0.9691, 0.0155], ["O", 0.3674, 0.3423, 0.7485], ["O", 0.2732, 0.8536, 0.3879], ["Lu", 0.7721, 0.1813, 0.9008], ["O", 0.3292, 0.1274, 0.5566], ["La", 0.6896, 0.1026, 0.584], ["Lu", 0.2996, 0.4525, 0.5946], ["O", 0.6577, 0.208, 0.0501], ["O", 0.6199, 0.6068, 0.0531], ["O", 0.7756, 0.912, 0.509], ["La", 0.9247, 0.9247, 0.3544], ["La", 0.3247, 0.4865, 0.9336], ["O", 0.2862, 0.8624, 0.0546], ["O", 0.2849, 0.3758, 0.4176], ["O", 0.446, 0.5399, 0.5336], ["O", 0.057, 0.9985, 0.5087], ["O", 0.519, 0.9844, 0.6642], ["O", 0.7417, 0.798, 0.8041], ["O", 0.8652, 0.6554, 0.026], ["La", 0.8505, 0.2897, 0.3334], ["O", 0.1415, 0.1438, 0.1062], ["O", 0.2721, 0.141, 0.325], ["La", 0.6401, 0.4774, 0.4911], ["La", 0.1427, 0.2233, 0.8874], ["Lu", 0.567, 0.3622, 0.7665], ["La", 0.6817, 0.0468, 0.1744], ["O", 0.1051, 0.4445, 0.8923], ["O", 0.7609, 0.8628, 0.2579], ["O", 0.2879, 0.846, 0.6527], ["O", 0.0515, 0.191, 0.6981], ["O", 0.4363, 0.2684, 0.1871], ["O", 0.5363, 0.019, 0.4052], ["Lu", 0.3906, 0.9421, 0.5168], ["O", 0.8046, 0.4443, 0.1907], ["La", 0.4723, 0.768, 0.0632], ["O", 0.8134, 0.0625, 0.7456], ["La", 0.9114, 0.3669, 0.6707], ["O", 0.332, 0.6162, 0.1306], ["O", 0.4886, 0.7736, 0.5093], ["O", 0.208, 0.6234, 0.5144], ["O", 0.7144, 0.6667, 0.4391], ["La", 0.4535, 0.1788, 0.9962], ["La", 0.7331, 0.6534, 0.2122], ["Lu", 0.4181, 0.155, 0.7083], ["La", 0.1471, 0.2005, 0.5023], ["O", 0.3033, 0.5907, 0.7512], ["La", 0.5988, 0.3936, 0.144], ["O", 0.2806, 0.3087, 0.0063], ["O", 0.8202, 0.0053, 0.0038], ["O", 0.8943, 0.5777, 0.7546], ["O", 0.0167, 0.8135, 0.6933], ["La", 0.8431, 0.7126, 0.5862], ["O", 0.8737, 0.1009, 0.238], ["La", 0.4564, 0.2248, 0.3899]]}, "run_times": ["r²SCAN and HSE06 on the channel's crystal in our DFT code (8 atoms): 8 s on 16 vCPUs (Intel Xeon).", "melt, quench and vibrations of the glass with PET-MAD, 6 runs (90 atoms): 1,186 to 3,933 s each on 4 vCPUs (AMD EPYC).", "r²SCAN relaxation of the glass in our DFT code, 6 runs (90 atoms): 345 to 924 s each on 16 vCPUs (AMD EPYC, Intel Xeon).", "levels of the glass in our DFT code, once with HSE06 and twice with dielectric-dependent PBE0, 6 runs (90 atoms): 463 to 1,477 s each on 16 vCPUs (Intel Xeon).", "melt and quench of the insulator on the channel with PET-MAD, 10 runs (265 atoms): 1,082 to 1,375 s each on 16 vCPUs (AMD EPYC).", "r²SCAN relaxation of the stack in our DFT code, 10 runs (361 atoms): 305 to 690 s each on 16 vCPUs (Intel Xeon)."]}